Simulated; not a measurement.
{"formula": "Y2Pt4GaAl", "space_group": "P-3m1", "property": "electric field gradients and quadrupole couplings", "method": {"name": "r²SCAN", "program": "dft", "known_error": "These runs use's own PAW data, which differ from the ground state's."}, "notes": ["The gradients are for atoms at rest. Vzz is the tensor's principal value of largest size. A coupling is the size of eQVzz/h, for the isotope's tabulated quadrupole moment Q (Stone, IAEA, INDC(NDS)-0833, 2021). A site's number counts its element's sites in the structure's order.", "Spin–orbit coupling is left out, which can move the gradients at and beside Pt. In our tests it moved some heavy elements' by next to nothing, and Bi's in Bi₂Se₃ by over half."], "caution": "Some of these results are doubtful; see the notes after them.", "values": {"sites": {"Y": {"Vzz_1e21_V_per_m2": -4.6, "asymmetry": 0.0}, "Pt1": {"Vzz_1e21_V_per_m2": -6.94, "asymmetry": 0.0, "Vzz_axis": "along c"}, "Pt2": {"Vzz_1e21_V_per_m2": -7.7, "asymmetry": 0.0, "Vzz_axis": "along c"}, "Ga": {"Vzz_1e21_V_per_m2": 8.11, "asymmetry": 0.0, "isotope": "69Ga", "quadrupole_coupling_size_MHz": 33.5, "highest_NQR_line_MHz": 16.8}, "Al": {"Vzz_1e21_V_per_m2": 3.01, "asymmetry": 0.0, "isotope": "27Al", "quadrupole_coupling_size_MHz": 10.7, "highest_NQR_line_MHz": 3.2}}}, "structure": {"cell": {"a": 4.329, "c": 9.188}, "sites": [["Y", "2d", "1/3", "2/3", 0.2492], ["Pt", "2d", "1/3", "2/3", 0.5818], ["Pt", "2d", "1/3", "2/3", 0.9168], ["Ga", "1a", 0, 0, 0], ["Al", "1b", 0, 0, 0.5]], "relaxed_in": "r²SCAN", "starting_structure": "a calculated one from the Open Quantum Materials Database"}, "ground_state": {"method": "r²SCAN", "program": "dft", "energy_above_hull_meV_per_atom": 30, "magnetic_order": "none"}, "notes_on_the_results": {"notes": ["By Löwdin's projections in the DFT code, Pt1's d orbitals hold 9.07 electrons, and dxy + dx²−y² − (dxz + dyz)/2 − dz² is −0.07, with z along the axis of Vzz; Pt2's d orbitals hold 9.04 electrons, and dxy + dx²−y² − (dxz + dyz)/2 − dz² is −0.09, with z along the axis of Vzz. These counts move charge from anions to cations, so they compare only between sites with like neighbours, and to about 0.03 electron. A positive imbalance makes Vzz more positive, but uneven p orbitals, which aren't counted, often outweigh it.", "The gradient at Pt1 and Pt2 is what is left of large parts that cancel.", "At Y, Ga and Al, a coarser mesh of k-points may change the gradient by up to a quarter, or by 0.04 × 10²¹ V/m² where it is small.", "We haven't compared a gradient at Pt1 and Pt2 with measurement, so the known error doesn't cover it."]}, "run_times": {"this_property": ["r²SCAN single point with electric field gradients (8 atoms, 3,087 k-points): 1.8 min on 4 vCPUs (Intel Xeon).", "r²SCAN single point with electric field gradients on a coarser k-mesh as a check (8 atoms, 1,575 k-points): 83 s on 4 vCPUs (Intel Xeon).", "r²SCAN single point (8 atoms, 882 k-points): 27 s on 4 vCPUs (AMD EPYC).", "Together these used 15 vCPU-minutes."]}}